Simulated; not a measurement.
{"fragment": "Al(C2H5)3", "formula": "AlC6H15", "covered_by": "Al*, 13 in the cell, or 14.3 a nm²", "face": "CoAl(110)", "about": "Part of a network of reactions for the thermal atomic layer deposition of CoAl on itself. The slab was cut from the crystal at rev-vdW-DF2's lattice (a = 2.839 Å), and is 6.2 Å thick, with its lowest 50% of atoms held and Al and Co outermost. It's the face that NiAl and RhAl have lowest in rev-vdW-DF2, and its surface energy is 5% above that of CoAl's own lowest, (210), at the middle of the film's range of chemical potentials. In rev-vdW-DF2's tests of this slab with Cl, CO and an adatom, a finer k-mesh than the energies' moved an energy of adsorption by up to 0.02 eV (0.8%), a wider cell (where the site was the same) by 0.006 eV (0.3%), and more held layers by 0.04 eV (1.9%), where the percentages are of those energies' mean size. The clean slab has no moment in rev-vdW-DF2, but r²SCAN+rVV10 has a magnetic state that is 41 meV an atom lower, which isn't used.", "method": "Plane-wave PAW DFT in our DFT code. rev-vdW-DF2 made the structures and vibrations, from starts that learned potentials proposed, and r²SCAN+rVV10, optB88-vdW and RPBE are single points on those structures. optB88-vdW is close kin to rev-vdW-DF2, so their agreement shows little. RPBE has no dispersion, so it binds large fragments too weakly, to the slab and to each other. A star marks what is adsorbed. Energies are electronic, with no zero-point energy unless they say so. PET-MAD ran with D3 dispersion. The slab is Al32Co32, with its lowest 32 atoms held, in a cell of 0.91 nm² by 27.5 Å, with a dipole correction. Its k-mesh is 2×2 shifted for structures and 3×3 shifted for energies, which are extrapolated from a Gaussian smearing of 0.2 eV. Each energy had a search for lower electronic states. rev-vdW-DF2's also tested for a magnet, and the other methods have spin only where it found one. In a bond or a structure the slab's atoms are marked (s) and the layer's (l), and z is from the slab's highest atom under the layer alone. Atoms count as bonded within 1.22 times the sum of their covalent radii plus 0.1 Å, and hollows of different stacking aren't told apart. Wavenumbers are with the slab held still, so by the reduced mass the stretch of a bond to one of its atoms is too low, by up to about half where that atom is much the lighter. The layer is held still too, so the stretch of a heavy atom's bond to one of its light atoms can be several times too low. The layer serves as the surface. Its atoms stay near their places in the lowest arrangement found in which all touch the slab, and none of the slab's moves by over about 1.8 Å. Each energy is taken against that layer alone. Whatever the equation names is added to the whole layer. Whether such a layer would form, or last at a process's temperature, isn't tested here.", "the_layer_alone_in_rev-vdW-DF2": {"copies_by_their_bonds": {"Al to 2 Al and 2 Co": 8, "Al to 2 Al": 3, "no bond to the slab": 2}, "contacts_of_bonding_length_between_copies": {"Al–Al": 30}}, "known_errors": ["Against 9 binding energies of H, O and small molecules on Ru, Rh and Ir, derived from measurements, the mean absolute error was 0.33 eV (29% of the mean size) in rev-vdW-DF2, 0.49 (43%) in r²SCAN+rVV10, 0.33 (29%) in optB88-vdW and 0.29 (25%) in RPBE. In rev-vdW-DF2, all of them were too strong. RPBE's error is mostly that of NH₃ and two alkanes, which it binds too weakly or not at all. In rev-vdW-DF2, 7 differences between them of over 0.2 eV (0.61 on average) were 25% off, and 100% had the right sign. So rev-vdW-DF2 missed our pass mark (0.2 eV and 25%, with differences under 50% off and 85% right in sign). Trends between faces are barely tested. No measured case had a halogen, a precursor or a large ligand, or was on Mo or a compound.", "In all 26 whole reactions that were checked against tabulated enthalpies (of metal halides, carbonyls and RuO₄), all four methods put the way from the gaseous precursor to the film too far uphill, by a mean 1.6 to 1.9 eV a molecule (47% to 57% of the mean size). Their spread doesn't show this error, and how it's shared among the steps is unknown.", "That check is of clean faces. Among spectators only two values were checked, water's binding among O on Ru and CO's barrier to burning among O on Rh (with 0.44 of a layer, against the measured 0.5), and the mean absolute error was 0.18 eV (20% of the mean size) in rev-vdW-DF2, 0.33 (37%) in r²SCAN+rVV10, 0.18 (21%) in optB88-vdW and 0.27 (30%) in RPBE. These are too few for a pass.", "A lower arrangement may exist. A fragment that is no step's reactant has seldom had such a start.", "Of 161 random states and tops on covered faces, a search twice as long from another seed found one lower by over 0.1 eV for 29 (18%), by 1.12 eV at most, and only a higher one for 25. It found one for 1 of the 2 that had none.", "In 14 random cases with no spin in the narrower cells, VASP's r²SCAN+rVV10 gave the saddles' heights over their two ends within 0.008 eV of this program's on average (1.0% of their mean size), and 0.04 eV at worst."], "search": "The learned potential PET-MAD relaxed 112 starts, and then 96 changes to the lowest. The starts brought the free molecule down onto the layer, and as that could bond its centre to the surface, 72 more were docked. Another learned potential relaxed the lowest again, with more starts. DFT relaxed 6 of the proposed structures. The given state is from one that was taken from the path of a step.", "reaction": "Al(C2H5)3(g) → Al(C2H5)3*", "its_energy_eV": {"covered": {"rev-vdW-DF2": -1.66, "r²SCAN+rVV10": -1.78, "optB88-vdW": -1.75, "RPBE": -0.56, "range": "1.22 eV, 85% of their mean size (0.12 eV without RPBE)", "signs": "agree"}, "clean": {"rev-vdW-DF2": -1.7, "r²SCAN+rVV10": -1.89, "optB88-vdW": -1.68, "RPBE": -0.24}}, "rise_from_the_clean_face_eV": {"rev-vdW-DF2": 0.04, "r²SCAN+rVV10": 0.11, "optB88-vdW": -0.07, "RPBE": -0.31, "range": "0.42 eV, 317% of their mean size (0.18 eV without RPBE)", "signs": "differ"}, "in_rev-vdW-DF2": {"bonded": "Al to 2 Al; C to 1 Al", "bonded_on_the_clean_face": "Al to 2 Al and 2 Co; C to 1 Co", "bonds_to_the_slab_Å": {"Al1–Al(l)": [2.73, 2.76], "C2–Al(l)": [2.07]}, "own_bonds_Å": {"Al1–C2": 2.47, "C2–C5": 1.54, "Al1–C9": 2.0, "C9–C12": 1.54, "Al1–C16": 2.0, "C16–C19": 1.53}, "bader_charge_e": -0.49, "bader_charges_e": {"Al1": 1.8, "C2": -0.78, "C5": 0.03, "C9": -0.64, "C12": 0.02, "C16": -0.64, "C19": 0.03}, "work_function_eV": {"the_layer_alone": 4.09, "with_it": 3.97}, "structure_Å": "Al1 0.00 0.00 4.79; C2 -2.32 -0.48 5.49; H3 -1.60 -0.12 6.25; H4 -3.17 0.20 5.65; C5 -2.71 -1.93 5.83; H6 -3.54 -2.28 5.19; H7 -3.04 -2.03 6.88; H8 -1.87 -2.63 5.67; C9 0.91 -1.53 5.69; H10 0.44 -1.64 6.69; H11 0.74 -2.51 5.19; C12 2.42 -1.27 5.85; H13 2.61 -0.34 6.41; H14 2.93 -2.09 6.39; H15 2.92 -1.17 4.87; C16 0.27 1.75 5.71; H17 1.12 2.25 5.22; H18 0.63 1.49 6.72; C19 -0.92 2.72 5.81; H20 -0.65 3.67 6.31; H21 -1.32 2.98 4.82; H22 -1.75 2.29 6.39; Al(l) -2.36 -0.27 3.43; Al(l) -0.01 -0.07 2.03"}, "doubts": ["Some of these results are doubtful; see the notes after them."], "notes_on_the_results": {"doubts": ["In rev-vdW-DF2 5 of 6 starts of Al(C2H5)3* didn't stay as they were. The lowest of those became Al(C2H5)2* + C2H5*, 0.21 eV below the given state, which may be short-lived.", "On PET-MAD 38 of 112 starts of Al(C2H5)3* broke up, so it may split as it lands. Its state is only the lowest that stayed whole.", "In rev-vdW-DF2 4 of 5 starts of Al(C2H5)3* on the clean face didn't stay as they were. The lowest of those became Al(C2H5)2* + C2H5*, 0.38 eV below the given state, which may be short-lived."]}, "run_times": ["a search for a fragment's layers with the learned potential PET-MAD (84 atoms): 1,540 s on 16 vCPUs (AMD EPYC).", "anneals by molecular dynamics, and relaxations with a learned potential, and not DFT (77 atoms): 107 s on one shared H100.", "relaxations with a learned potential, and not DFT, 2 runs (77 to 99 atoms): 1 to 48 s each on one shared H100.", "rev-vdW-DF2 relaxation of a slab in our DFT code, 11 runs (77 to 99 atoms): 22 to 681 s each on 16 vCPUs (AMD EPYC, Intel Xeon).", "rev-vdW-DF2 single point on a slab in our DFT code, with a search for lower electronic states, 4 runs (77 to 99 atoms): 37 to 428 s each on 16 vCPUs (AMD EPYC, Intel Xeon).", "a search for a fragment's poses with the learned potential PET-MAD (99 atoms): 2,798 s on 16 vCPUs (Intel Xeon).", "r²SCAN+rVV10 single point on a slab in our DFT code, with a search for lower electronic states, 2 runs (77 to 99 atoms): 150 to 196 s each on 16 vCPUs (Intel Xeon).", "optB88-vdW single point on a slab in our DFT code, with a search for lower electronic states, 2 runs (77 to 99 atoms): 34 to 101 s each on 16 vCPUs (AMD EPYC, Intel Xeon).", "RPBE single point on a slab in our DFT code, with a search for lower electronic states, 2 runs (77 to 99 atoms): 24 s each on 16 vCPUs (AMD EPYC).", "rev-vdW-DF2 force constants of an adsorbate by finite differences in our DFT code, 4 runs (99 atoms): 327 to 480 s each on 16 vCPUs (AMD EPYC, Intel Xeon)."]}